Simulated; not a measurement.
{"formula": "Dy2S3", "space_group": "Pnma", "property": "relaxed structure and ground state", "method": {"name": "PBE", "program": "VASP 6.6.1", "in_general": "The crystal is relaxed with density functional theory in VASP, a plane-wave PAW code, using PBE, a GGA functional, with spin. DFT starts from a learned potential's guess (PET-MAD or PET-OMat) where that lies near the starting structure, and from the starting structure too where the guess goes far. A few collinear magnetic orders are tried wherever a moment survives, and the relaxation keeps the starting symmetry unless such an order lowers it. All this is at 0 K, for perfectly ordered crystals, without zero-point energy, spin–orbit coupling, a Hubbard U or long-range dispersion forces. VASP gives the energies, forces and stresses, and our own optimiser moves the atoms and the cell, with the stress corrected for the finite cutoff.", "caveats": ["Holding 4f in the core can leave false steps in formation energy against La and Lu, which keep it in the valence. We haven't measured them in PBE. A frozen 4f shell overstates the lanthanides' contraction. In our r²SCAN tests against measured cells, insulators' volumes were typically 2% too large with Pr or Nd and 1 to 2% too small with Dy to Tm, against 0.5% too large with Y, La or Lu.", "Our PAW files hold the 4f electrons of Dy in the core, as those of a trivalent ion, so its 4f moments and levels are left out unless a method treats that shell by name."]}, "notes": ["Dy is calculated as trivalent, with its 4f electrons held in the core, so their moment and levels are left out.", "Holding 4f in the core can leave false steps in formation energy against La and Lu, which keep it in the valence. We haven't measured them in PBE. A frozen 4f shell overstates the lanthanides' contraction. In our r²SCAN tests against measured cells, insulators' volumes were typically 2% too large with Pr or Nd and 1 to 2% too small with Dy to Tm, against 0.5% too large with Y, La or Lu."], "structure": {"cell": {"a": 7.313, "b": 3.888, "c": 15.2}, "sites": [["Dy", "4c", 0.1412, 0.25, 0.2047], ["Dy", "4c", 0.2664, 0.25, 0.9574], ["S", "4c", 0.0101, 0.25, 0.3923], ["S", "4c", 0.1503, 0.25, 0.7818], ["S", "4c", 0.3769, 0.25, 0.5678]], "relaxed_in": "PBE", "starting_structure": "a measured one from the Crystallography Open Database", "before_relaxation": {"space_group": "Pnma", "cell": {"a": 7.284, "b": 3.881, "c": 15.143}, "sites": [["Dy", "4c", 0.1406, 0.25, 0.2043], ["Dy", "4c", 0.2669, 0.25, 0.9571], ["S", "4c", 0.0093, 0.25, 0.3921], ["S", "4c", 0.1499, 0.25, 0.7816], ["S", "4c", 0.3754, 0.25, 0.567]]}}, "values": {"volume_Å3_per_atom": 21.61, "density_g_per_cm3": 6.47, "formation_energy_eV_per_atom": -2.077, "band_gap_eV": 0.74, "least_direct_gap_eV": 0.76, "magnetic_order_without_4f_moments": "none"}, "measured": ["Measured at an unlisted temperature: a = 7.284 Å, b = 3.881 Å and c = 15.143 Å (Meetsma et al., Acta Crystallographica C, 1991; COD 2000171). The relaxed volume is 1.0% larger. In the measured cell, the relaxed fractional coordinates put every atom within 0.02 Å of its measured place."], "notes_on_the_results": {"notes": ["Relaxed Dy₂S₃: space group Pnma, 20 atoms in the primitive cell, 21.61 Å³ per atom, 6.47 g/cm³", "Neighbours: Dy1 has 8 S at 2.73 to 3.07 Å. Dy2 has 7 S at 2.73 to 2.90 Å. S1 has 5 Dy at 2.73 to 3.07 Å. S2 has 5 Dy (2 at 2.73, 1 at 2.80 and 2 at 2.89 Å). S3 has 5 Dy (2 at 2.77, 2 at 2.85 and 1 at 2.87 Å). The shortest Dy–Dy distance is 3.87 Å.", "Formation energy: −2.077 eV per atom, from hcp Dy (space group P6_3/mmc) and orthorhombic S₈ (space group Fddd).", "Magnetism: no moments survive from a start with parallel spins. Dy's 4f moment is left out, since its 4f electrons are held in the core.", "Band gap (PBE): 0.74 eV, indirect, from a point near k = (0.42, 0, 0) to Γ. The least direct gap is 0.76 eV, at Γ. Here k is in the reciprocal axes of the conventional cell."]}, "run_times": {"this_calculation": ["The learned potential PET-OMat, first guess at the structure, which DFT may not use (20 atoms): 9 s on 4 vCPUs (Intel Xeon).", "VASP, PBE single point, 3 runs (20 atoms): from 39 s (12 k-points, spin-polarised, light settings) to 55 s (64 k-points) on 32 vCPUs (AMD EPYC), summing to 2.4 min.", "The learned potential PET-OMat, finite-difference Hessian to precondition DFT's relaxation (20 atoms): 13 s on 4 vCPUs (AMD EPYC).", "VASP, PBE relaxation (20 atoms, 24 k-points, 3 steps): 68 s on 32 vCPUs (AMD EPYC).", "VASP, PBE single point with band energies (20 atoms, 48 k-points, bands at 101 k-points): 3.2 min on 32 vCPUs (AMD EPYC).", "Together these used 3.6 vCPU-hours."]}}